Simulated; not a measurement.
{"formula": "Rb4PdP2S8", "space_group": "P-1", "property": "orbital make-up of the electronic states", "method": {"name": "r²SCAN+rVV10, with Löwdin's projections of the states", "program": "our DFT code", "known_error": "In our tests on 61 crystals, our DFT code and VASP agreed within 0.05 eV on a centre and 1 point on a share nine times in ten, but another choice of orbitals often changes a share by 10 to 60% of itself, and typically moves a centre by 0.1 eV, or by 0.3 for an early metal's d and 0.7 for a metal's p."}, "notes": ["Our DFT code projects the states on free atoms' orbitals, made orthogonal by Löwdin's method, and our own script averages over energy, so counts and shares are approximate.", "A shell's centre is the mean energy of the middle 80% of its filled states, over all its element's atoms, and its marks are the means around their 10% and 90% points. Its count includes its share of the bonds, so a formally empty shell has one too.", "Energies are from the valence-band top, and states are counted down to −12 eV, or −17 for Rb 4p, P 3p and S 3p. A shell may have gaps between its marks, so its centre is a mean and needn't be a level. Weight in a distant band can pull a mark far out, and the centre too.", "The shares of the highest filled and the lowest empty state are means over any states that are degenerate with them. Those within 0.3 eV can differ, since a flatter band nearby can outweigh that state.", "The rest of the states lies in shells that aren't named, such as most elements' outer s, or in no orbital, as between the atoms. Most metals' empty p shells aren't projected on, so their neighbours' counts and shares take in part of that weight.", "These states are calculated without spin–orbit coupling, which would split Rb 4p.", "The remaining notes are on the crystal's structure and ground state.", "The gap in r²SCAN+rVV10 is typically 20 to 30% too narrow, by our tests."], "structure": {"cell": {"a": 6.633, "b": 7.009, "c": 9.164, "alpha": 88.41, "beta": 75.22, "gamma": 82.86}, "sites": [["Rb", "2i", 0.2858, 0.7621, 0.4904], ["Rb", "2i", 0.2986, 0.309, 0.1239], ["Pd", "1a", 0, 0, 0], ["P", "2i", 0.1593, 0.2626, 0.728], ["S", "2i", 0.1448, 0.7985, 0.1651], ["S", "2i", 0.2264, 0.5089, 0.8005], ["S", "2i", 0.2155, 0.2518, 0.5019], ["S", "2i", 0.313, 0.0243, 0.8149]], "relaxed_in": "r²SCAN+rVV10", "starting_structure": "a calculated one from the Open Quantum Materials Database"}, "values": {"filled_shells": {"Rb 4p": {"electrons_per_atom": 6.0, "centre_eV": -10.27, "lower_mark_eV": -10.5, "upper_mark_eV": -10.0}, "Pd 4d": {"electrons_per_atom": 8.9, "centre_eV": -2.24, "lower_mark_eV": -4.7, "upper_mark_eV": -0.5}, "P 3p": {"electrons_per_atom": 2.8, "centre_eV": null, "lower_mark_eV": null, "upper_mark_eV": -4.0}, "S 3p": {"electrons_per_atom": 4.7, "centre_eV": -2.28, "lower_mark_eV": -5.7, "upper_mark_eV": -0.4}}, "shares_within_0.3_eV_of_the_valence_band_top_percent": {"S 3p": 75, "Pd 4d": 23, "the rest": 2}, "shares_within_0.3_eV_of_the_conduction_band_bottom_percent": {"S 3p": 54, "Pd 4d": 32, "P 3p": 2, "the rest": 12}, "shares_of_the_highest_filled_state_percent": {"S 3p": 79, "Pd 4d": 19, "the rest": 2}, "shares_of_the_lowest_empty_state_percent": {"S 3p": 52, "Pd 4d": 33, "P 3p": 2, "the rest": 13}}, "ground_state": {"method": "r²SCAN+rVV10", "program": "our DFT code", "energy_above_hull_meV_per_atom": 0, "magnetic_order": "none"}, "notes_on_the_results": {"notes": ["Part of P 3p lies far down, among the s bands, which pull its lower mark down to −12.9 eV, and can pull its centre too, which comes out at −7.66 eV, so neither is given as a value.", "The highest energy at which Rb 4p holds most of the states is −9.90 eV, and the next band begins 1.50 eV above that."]}, "run_times": {"this_property": ["Our DFT code, r²SCAN+rVV10 single point with density of states (15 atoms, 48 k-points, 504-point k-mesh for the density of states): 37 s on 16 vCPUs (AMD EPYC)."]}}